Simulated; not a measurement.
{"formula": "C15H23NO5", "space_group": "P1", "property": "band gap", "method": {"name": "HSE06, without phonons or spin–orbit coupling, but for the values that name the coupling", "program": "dft", "known_error": ""}, "notes": ["Coordinates of k are in the reciprocal axes of the conventional cell."], "structure": {"cell": {"a": 6.082, "b": 7.807, "c": 8.508, "alpha": 70.68, "beta": 71.23, "gamma": 82.26}, "sites": [["C", "1a", 0, 0, 0], ["C", "1a", 0.0043, 0.8145, 0.1417], ["C", "1a", 0.0114, 0.3991, 0.4455], ["C", "1a", 0.0626, 0.139, 0.0687], ["C", "1a", 0.1446, 0.9147, 0.4073], ["C", "1a", 0.1829, 0.0043, 0.8274], ["C", "1a", 0.2361, 0.4471, 0.3839], ["C", "1a", 0.3956, 0.4136, 0.2321], ["C", "1a", 0.4517, 0.4865, 0.7378], ["C", "1a", 0.608, 0.4855, 0.1463], ["C", "1a", 0.7162, 0.9672, 0.5248], ["C", "1a", 0.7582, 0.0453, 0.9761], ["C", "1a", 0.8493, 0.4518, 0.591], ["C", "1a", 0.9139, 0.9597, 0.365], ["C", "1a", 0.9287, 0.6638, 0.0974], ["H", "1a", 0.0427, 0.2769, 0.9855], ["H", "1a", 0.1292, 0.7888, 0.5153], ["H", "1a", 0.143, 0.9112, 0.7697], ["H", "1a", 0.1845, 0.7793, 0.1439], ["H", "1a", 0.1814, 0.0245, 0.447], ["H", "1a", 0.1907, 0.1416, 0.7357], ["H", "1a", 0.2452, 0.1164, 0.0683], ["H", "1a", 0.2906, 0.9002, 0.297], ["H", "1a", 0.2933, 0.5207, 0.4513], ["H", "1a", 0.285, 0.4657, 0.7267], ["H", "1a", 0.355, 0.9656, 0.845], ["H", "1a", 0.3376, 0.3304, 0.1741], ["H", "1a", 0.4682, 0.4057, 0.8653], ["H", "1a", 0.4675, 0.629, 0.7214], ["H", "1a", 0.5524, 0.9911, 0.4931], ["H", "1a", 0.6256, 0.6466, 0.2949], ["H", "1a", 0.628, 0.0449, 0.0995], ["H", "1a", 0.7154, 0.4569, 0.0281], ["H", "1a", 0.7127, 0.8395, 0.6289], ["H", "1a", 0.7105, 0.9482, 0.9257], ["H", "1a", 0.7397, 0.078, 0.5685], ["H", "1a", 0.7559, 0.1803, 0.8828], ["H", "1a", 0.9433, 0.331, 0.3795], ["O", "1a", 0.0545, 0.6059, 0.9811], ["O", "1a", 0.6268, 0.4309, 0.6019], ["O", "1a", 0.8571, 0.8225, 0.3073], ["O", "1a", 0.8988, 0.5086, 0.6925], ["O", "1a", 0.9137, 0.1317, 0.2382], ["N", "1a", 0.7067, 0.6049, 0.1891]], "relaxed_in": "r²SCAN+rVV10", "starting_structure": "a measured one from the Crystallography Open Database"}, "values": {"band_gap_eV": 3.19, "gap_type": "indirect, but nearly direct", "valence_top_at": "zone-boundary point k = (0, 0, 0.5)", "conduction_bottom_at": "zone-boundary point k = (0, 0.5, 0.5)", "least_direct_gap_eV": 3.21, "least_direct_gap_at": "zone-boundary point k = (0, 0.5, 0.5)", "band_gap_with_spin_orbit_eV": 3.19}, "ground_state": {"method": "r²SCAN+rVV10", "program": "dft", "energy_above_hull_meV_per_atom": 168, "band_gap_eV": 2.48, "magnetic_order": "none"}, "notes_on_the_results": {"notes": ["Spin–orbit coupling doesn't change the gap in r²SCAN on this structure, and so is taken not to change HSE06's.", "The remaining notes are on the crystal's structure and ground state.", "Its volume ends 6% smaller than in the measured structure from which it began. The calculation leaves out thermal and zero-point expansion."]}, "run_times": {"this_property": ["HSE06 single point with band energies (44 atoms, 36 k-points, bands at 6 k-points): 31 s on 16 vCPUs (AMD EPYC).", "r²SCAN single point, 2 runs (44 atoms): 7 s (36 k-points) and 19 s (112 k-points) on 16 vCPUs (AMD EPYC).", "r²SCAN single point with band energies, 2 runs (44 atoms, 36 k-points): 11 s (bands at 59 k-points) and 20 s (bands at 112 k-points) on 16 vCPUs (AMD EPYC).", "r²SCAN+SOC single point with band energies (44 atoms, 36 k-points, with a search for the band edges over many further k-points): 59 s on 16 vCPUs (AMD EPYC).", "Together these used 39 vCPU-minutes.", "Of these, the runs added for a study of the band edges with spin–orbit coupling (methods run: r²SCAN, r²SCAN+SOC) used 31 vCPU-minutes.", "A calculation may also rest on runs that weren't added for it."]}}